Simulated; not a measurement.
{"formula": "Zr2IrGa", "space_group": "P2_1/m", "property": "electric field gradients and quadrupole couplings", "method": {"name": "r²SCAN", "program": "dft", "known_error": "These runs use's own PAW data, which differ from the ground state's."}, "notes": ["The gradients are for atoms at rest. Vzz is the tensor's principal value of largest size. A coupling is the size of eQVzz/h, for the isotope's tabulated quadrupole moment Q (Stone, IAEA, INDC(NDS)-0833, 2021). A site's number counts its element's sites in the structure's order.", "Spin–orbit coupling is left out, which can move the gradients at and beside Ir. In our tests it moved some heavy elements' by next to nothing, and Bi's in Bi₂Se₃ by over half."], "caution": "Some of these results are doubtful; see the notes after them.", "structure": {"cell": {"a": 5.501, "b": 4.197, "c": 7.067, "beta": 110.38}, "sites": [["Zr", "2e", 0.2012, 0.25, 0.4376], ["Zr", "2e", 0.2316, 0.25, 0.9155], ["Ir", "2e", 0.6539, 0.25, 0.2918], ["Ga", "2e", 0.6798, 0.25, 0.7879]], "relaxed_in": "r²SCAN", "starting_structure": "a calculated one from the Alexandria database"}, "values": {"sites": {"Zr1": {"Vzz_1e21_V_per_m2": -3.07, "asymmetry": 0.1, "isotope": "91Zr", "quadrupole_coupling_size_MHz": 13.1, "highest_NQR_line_MHz": 3.91}, "Zr2": {"Vzz_1e21_V_per_m2": -2.11, "asymmetry": 0.51, "isotope": "91Zr", "quadrupole_coupling_size_MHz": 8.98, "highest_NQR_line_MHz": 2.57}, "Ir": {"Vzz_1e21_V_per_m2": 26.4, "asymmetry": 0.04, "Vzz_axis": "along c", "isotope": "191Ir", "quadrupole_coupling_size_MHz": 521, "highest_NQR_line_MHz": 260}, "Ga": {"Vzz_1e21_V_per_m2": 9.15, "asymmetry": 0.3, "isotope": "69Ga", "quadrupole_coupling_size_MHz": 37.8, "highest_NQR_line_MHz": 19.2}}}, "ground_state": {"method": "r²SCAN", "program": "dft", "energy_above_hull_meV_per_atom": 9, "magnetic_order": "none"}, "notes_on_the_results": {"notes": ["By Löwdin's projections in the DFT code, Ir's d orbitals hold 7.91 electrons, and dxy + dx²−y² − (dxz + dyz)/2 − dz² is −0.04, with z along the axis of Vzz. These counts move charge from anions to cations, so they compare only between sites with like neighbours, and to about 0.03 electron. A positive imbalance makes Vzz more positive, but uneven p orbitals, which aren't counted, often outweigh it.", "The gradient at Ir is less sure than the known error says.", "At Zr1, Zr2 and Ga, a coarser mesh of k-points may change the gradient by up to a quarter, or by 0.04 × 10²¹ V/m² where it is small."]}, "run_times": {"this_property": ["r²SCAN single point with electric field gradients (8 atoms, 2,600 k-points): 37 s on 16 vCPUs (Intel Xeon).", "r²SCAN single point with electric field gradients on a coarser k-mesh as a check (8 atoms, 1,248 k-points): 2.0 min on 4 vCPUs (Intel Xeon).", "r²SCAN single point (8 atoms, 560 k-points): 18 s on 16 vCPUs (AMD EPYC).", "Together these used 23 vCPU-minutes."]}}